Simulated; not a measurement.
{"formula": "BaCa2ZnS4", "space_group": "Cmcm", "property": "band gap under pressure", "method": {"name": "r²SCAN, from cells of slightly less and more volume with the shape and atoms relaxed, at 0 K", "program": "dft", "known_error": "In our tests of r²SCAN on nine mostly stiff crystals without moments, the gap's dE/d ln V was on average 1.0 eV from the measured one and its dE/dP 7 meV per GPa, though a soft crystal's error per GPa can be many times that."}, "notes": ["The remaining notes are on the crystal's structure and ground state.", "The gap in r²SCAN is typically 20 to 30% too narrow, by our tests."], "values": {"gap_slope_with_pressure_meV_per_GPa": -31.2, "gap_slope_with_log_volume_eV": 1.7, "least_direct_gap_slope_with_log_volume_eV": 1.53, "hydrostatic_bulk_modulus_GPa": 54.5}, "structure": {"cell": {"a": 4.047, "b": 13.739, "c": 13.954}, "sites": [["Ba", "4c", 0, 0.1118, 0.25], ["Ca", "8f", 0, 0.3702, 0.0508], ["Zn", "4c", 0, 0.8383, 0.25], ["S", "4a", 0, 0, 0], ["S", "4c", 0, 0.4323, 0.25], ["S", "8f", 0, 0.2634, 0.6191]], "relaxed_in": "r²SCAN", "starting_structure": "a calculated one from the Alexandria database"}, "ground_state": {"method": "r²SCAN", "program": "dft", "energy_above_hull_meV_per_atom": 27, "band_gap_eV": 2.48, "magnetic_order": "none"}, "notes_on_the_results": {"notes": ["With 2% less and more volume (steps of 0.02 in ln V), and the shape and atoms relaxed, the pressure changes by +1.14 and −1.04 GPa, which is a bulk modulus of 54.5 GPa. Each 1% of volume changes a by 0.29%, b by 0.31% and c by 0.40%.", "The r²SCAN gap changes by −36 meV when squeezed and by +32 meV when stretched, so dE/d ln V is 1.70 eV and dE/dP is −31.2 meV per GPa.", "The least direct gap changes by −33 meV when squeezed and by +28 meV when stretched, so its dE/d ln V is 1.53 eV and its dE/dP is −28.1 meV per GPa."]}, "run_times": {"this_property": ["r²SCAN relaxation in a fixed cell, 6 runs (16 atoms, 96 k-points): from 13 s (2 steps) to 20 s (4 steps) on 16 vCPUs (AMD EPYC), summing to 94 s.", "r²SCAN single point with band energies, 2 runs (16 atoms, 24 k-points, bands at 32 k-points): 21 s each on 4 vCPUs (AMD EPYC).", "r²SCAN single point with band energies (16 atoms, 24 k-points, bands at 33 k-points): 12 s on 16 vCPUs (AMD EPYC).", "Together these used 31 vCPU-minutes."]}}